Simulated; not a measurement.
{"formula": "LaCuO3", "space_group": "Ama2", "property": "Pockels effect", "method": {"name": "r²SCAN perturbation theory for χ⁽²⁾, the Raman tensors, the Born charges and the vibrations at Γ, in a clamped cell at 0 K and at low optical frequency", "program": "The DFT code, with our own scripts for combining those by Veithen, Gonze and Ghosez's formula", "known_error": "In our tests on three crystals whose gaps in r²SCAN are under 1.5 eV, CdSe's r was 0.9 times the measured one, GaAs's 1.4 times, and CuCl's had the wrong sign."}, "notes": ["r is in Voigt's notation, with x, y and z along a, b and c. Symmetry gives the entries that aren't listed, and all change sign in the inverted crystal.", "Each largest value is over all polarisations of the light and directions of the field. The field's sense, which isn't given, is the one that makes r positive, and its parts' signs follow that.", "A field E changes the refractive index n by −n³rE/2.", "Copper's filled 3d levels lie too high in r²SCAN, which often makes the gap far too narrow, so the electrons' response may be several times too large.", "The remaining notes are on the crystal's structure and ground state.", "In our tests on oxides and fluorides of Cu or Ag that is beyond divalent, the gap in r²SCAN was typically 45 to 65% narrower than HSE06's, which may itself be too wide."], "structure": {"cell": {"a": 5.423, "b": 12.742, "c": 4.024}, "sites": [["La", "4b", 0.25, 0.1642, 0], ["Cu", "4b", 0.25, 0.4239, 0.1439], ["O", "4a", 0, 0, 0.8568], ["O", "8c", 0.0178, 0.3345, 0.9909]], "relaxed_in": "r²SCAN", "starting_structure": "a calculated one from the Alexandria database"}, "values": {"largest_r_pm_per_V": 9.13, "largest_n3r_pm_per_V": 141, "largest_n3r_over_the_permittivity_along_the_field_pm_per_V": 9.77, "of_the_largest_r": {"light_polarised": "at θ = 43° from z and φ = 0° from x", "field": "at θ = 61° from z and φ = 0° from x", "electrons_part_pm_per_V": 9.14, "ions_part_pm_per_V": -0.01, "clamped_permittivity_along_the_field": 14.6, "vibrations_that_give_most": [{"frequency_cm-1": 179, "part_pm_per_V": 1.3, "kinetic_energy": "40% on La, 37% on Cu and 23% on O"}, {"frequency_cm-1": 305, "part_pm_per_V": -0.76, "kinetic_energy": "72% on O and 24% on Cu"}, {"frequency_cm-1": 581, "part_pm_per_V": -0.68, "kinetic_energy": "74% on O and 26% on Cu"}]}, "of_the_largest_n3r": {"light_polarised": "at θ = 57° from z and φ = 0° from x", "field": "at θ = 61° from z and φ = 0° from x", "refractive_index": 2.565, "r_pm_per_V": 8.36, "electrons_part_pm_per_V": 8.34, "ions_part_pm_per_V": 0.02, "vibrations_that_give_most": [{"frequency_cm-1": 179, "part_pm_per_V": 1.19, "kinetic_energy": "40% on La, 37% on Cu and 23% on O"}, {"frequency_cm-1": 581, "part_pm_per_V": -0.62, "kinetic_energy": "74% on O and 26% on Cu"}]}, "of_the_largest_n3r_over_the_permittivity": {"light_polarised": "at θ = 58° from z and φ = 0° from x", "field": "at θ = 52° from z and φ = 0° from x", "refractive_index": 2.573, "r_pm_per_V": 8.18, "electrons_part_pm_per_V": 8.35, "ions_part_pm_per_V": -0.17, "clamped_permittivity_along_the_field": 14.3, "vibrations_that_give_most": [{"frequency_cm-1": 179, "part_pm_per_V": 1.06, "kinetic_energy": "40% on La, 37% on Cu and 23% on O"}, {"frequency_cm-1": 305, "part_pm_per_V": -0.68, "kinetic_energy": "72% on O and 24% on Cu"}]}, "r_pm_per_V": {"r51": 8.0, "r33": 5.19, "r13": 3.58, "r42": 2.17, "r23": 0.93}, "electrons_parts_pm_per_V": {"r51": 7.35, "r33": 6.69, "r13": 4.4, "r42": 1.47, "r23": 1.18}, "ions_parts_pm_per_V": {"r51": 0.65, "r33": -1.5, "r13": -0.82, "r42": 0.7, "r23": -0.25}, "refractive_indices_for_light_polarised": {"along a": 2.809, "along b": 2.424, "along c": 2.173}}, "ground_state": {"method": "r²SCAN", "program": "dft", "energy_above_hull_meV_per_atom": 23, "magnetic_order": "none"}, "notes_on_the_results": {"notes": ["The electrons' response keeps r²SCAN's own gap, which is about 1.3 eV on its k-mesh, though a mesh can miss the band edges. The cell is clamped, as above its acoustic resonances, so the part that a piezoelectric strain adds is left out.", "The remaining notes are on the crystal's structure and ground state.", "The crystal lies 23 meV per atom above another structure of this formula, a measured one (COD 1551940) in space group R-3c."]}, "run_times": {"this_property": ["r²SCAN DFPT Raman tensors and χ⁽²⁾ with their ground state (10 atoms, 180 k-points, further k-points of its own for the field's response): 70 s on 16 vCPUs (AMD EPYC).", "r²SCAN DFPT Γ-point phonons, permittivity and Born charges with their ground state (10 atoms, 162 k-points, further k-points of its own for the field's response): 39 s on 16 vCPUs (AMD EPYC).", "Together these used 29 vCPU-minutes."]}}